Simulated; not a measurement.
{"formula": "Ti2CS", "space_group": "P6_3/mmc", "property": "the elastic constants, and the bulk, shear and Young's moduli", "method": {"name": "small strains, starting from the crystal as relaxed in revPBE", "program": "our DFT code", "run_in": "revPBE", "as_run": ["Our DFT code strained the relaxed crystal, in revPBE."], "in_general": "The cell is strained slightly along each independent direction, its atoms are relaxed, and the elastic constants are read from the stresses, in the ground state's own method and magnetic order. The moduli are Hill's means for a dense polycrystal at 0 K. They say how a perfect crystal gives at first, and nothing of when it yields or breaks. Our DFT code, VASP or ABINIT gives the forces and stresses, and our own scripts fit the constants to them. Outside our DFT code they also relax the atoms, and they correct VASP's stress for its cutoff."}, "notes": ["Our DFT code strained the relaxed crystal, in revPBE."], "values": {"bulk_modulus_in_GPa": 171, "shear_modulus_in_GPa": 128, "Young's_modulus_in_GPa": 308}, "structure": {"cell": {"a": 3.22, "c": 11.317}, "sites": [["Ti", "4f", "1/3", "2/3", 0.5989], ["C", "2a", 0, 0, 0], ["S", "2c", "1/3", "2/3", 0.25]], "relaxed_in": "revPBE", "starting_structure": "a measured one from the Crystallography Open Database"}, "notes_on_the_results": {"notes": ["Elastic constants in GPa (atoms relaxed under strains of about 2%, x along a and y in the plane of a and b): C₁₁ = 319, C₁₂ = 91.6, C₁₃ = 94.8, C₃₃ = 341, C₄₄ = 150.", "A polycrystal, by Hill's mean: bulk modulus 171 GPa, shear modulus 128 GPa, Young's modulus 308 GPa, Poisson's ratio 0.20."]}, "run_times": {"this_calculation": ["Our DFT code, revPBE relaxation in a fixed cell for the elastic constants, 4 runs (8 atoms, 2,646 k-points): from 10 s (3 steps) to 63 s (4 steps) on 16 vCPUs, summing to 2.2 min."]}}